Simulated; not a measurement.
{"formula": "LiC4PN4F2", "space_group": "Pbcm", "property": "effective masses", "method": {"name": "r²SCAN without spin–orbit coupling or phonons, as the bare bands' conductivity masses, averaged over each edge's carriers at 300 K", "program": "The DFT code and BoltzTraP2 26.3.1"}, "notes": ["A carrier's mass is the harmonic mean over directions.", "The distance to the next band is the least at one k-point, among the states within 0.1 eV of the edge.", "Values are capped at 50 mₑ. A heavier mass is only rough, and the interpolation's noise can make it far too light.", "The remaining notes are on the crystal's structure and ground state.", "The gap in r²SCAN is typically 20 to 30% too narrow, by our tests."], "caution": "Some of these results are doubtful; see the notes after them.", "structure": {"cell": {"a": 5.774, "b": 17.909, "c": 7.605}, "sites": [["Li", "4d", 0.1227, 0.1466, 0.25], ["C", "4d", 0.3059, 0.9791, 0.25], ["C", "4d", 0.449, 0.2883, 0.25], ["C", "8e", 0.2163, 0.6427, 0.579], ["P", "4d", 0.4288, 0.8839, 0.25], ["N", "4d", 0.2315, 0.0387, 0.25], ["N", "4d", 0.3614, 0.2305, 0.25], ["N", "8e", 0.0893, 0.6549, 0.0341], ["F", "8e", 0.3923, 0.0928, 0.5988]], "relaxed_in": "r²SCAN", "starting_structure": "a calculated one from the Materials Cloud three-dimensional crystals database, as copied in the data set Massive Atomic Diversity"}, "values": {"electron_mass_mₑ": 3.7, "electron_masses_by_direction_mₑ": {"along b": 2.6, "along c": 4.5, "along a": 5.4}, "electron_density_of_states_mass_mₑ": 3.5, "effective_density_of_conduction_states_at_300_K_per_cm3": 1.6e+20, "conduction_bottom_at": "Γ", "distance_to_the_next_conduction_band_eV": 0.0, "hole_mass_mₑ": 15, "hole_masses_by_direction_mₑ": {"along b": 6.4, "along c": 31, "along a": "over 50"}, "hole_density_of_states_mass_mₑ": 16, "effective_density_of_valence_states_at_300_K_per_cm3": 1.6e+21, "valence_top_at": "Γ", "distance_to_the_next_valence_band_eV": 0.0}, "ground_state": {"method": "r²SCAN", "program": "dft", "energy_above_hull_meV_per_atom": 553, "magnetic_order": "none"}, "notes_on_the_results": {"notes": ["Holes, whose edge lies at Γ: 6.42 mₑ along b, 31.3 along c and 140 along a, with a harmonic mean of 15.4. Their density-of-states mass, with all bands and valleys, is 16.2 mₑ. At the edge's own wavevector, the next band lies 0.04 eV lower. Among the states within 0.1 eV of the edge, that vertical distance falls to zero.", "The interpolation failed our checks on a uniform k-mesh of 72 points, so these masses are from one of 210, with any finer points near the band edges.", "A check of the slopes at some points suggests that the interpolation makes the holes about 10% too heavy."], "on_the_method": {"known_error": "We have no test on bands as narrow as its electrons' and holes', whose masses depend strongly on the functional, and whose real carriers often hop as small polarons."}}, "run_times": {"this_property": ["r²SCAN single point with band energies, 13 runs (48 atoms, 12 k-points): from 16 s (bands at 22 k-points) to 2.5 min (bands at 320 k-points) on 16 vCPUs, summing to 19 min.", "r²SCAN single point with band energies (48 atoms, 12 k-points, bands at 1 k-point): 21 s on 4 vCPUs (Intel Xeon).", "BoltzTraP2, band interpolation and Boltzmann transport (48 atoms, 34 bands, 440 irreducible k-points): 18 s on 4 vCPUs (AMD EPYC).", "BoltzTraP2, band interpolation and Boltzmann transport (48 atoms, 34 bands, 1,447 irreducible k-points): 63 s on 32 vCPUs (AMD EPYC).", "Together these used 5.7 vCPU-hours."]}}